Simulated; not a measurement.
{"formula": "Cs3ScPu2Te6", "space_group": "C2/m", "property": "band gap", "method": {"name": "HSE06, without phonons or spin–orbit coupling", "program": "dft", "known_error": "We have no test on such magnets, and in our tests on four magnetic dioxides of actinides HSE06 missed the measured gap by 0.3 eV on average."}, "notes": ["Whether the gap is direct is judged in the zone of the magnetic cell, which is twice as large as the crystal's primitive cell and folds its bands.", "Spin–orbit coupling, which is left out, splits a partly filled f shell, and may change this gap markedly.", "The remaining notes are on the crystal's structure and ground state.", "A partly filled 5f shell has several states in r²SCAN, and a calculation can end in one that is up to 0.1 eV per atom above the lowest, with another gap and another ranking of the magnetic orders.", "r²SCAN+rVV10 can choose the wrong magnetic order, or give one to a crystal that really has none."], "caution": "The crystal's structure or ground state is in some doubt; see the notes after the results.", "values": {"band_gap_eV": 1.79, "gap_type": "direct", "least_direct_gap_eV": 1.79, "band_gap_with_spin_orbit_eV": null}, "structure": {"cell": {"a": 7.799, "b": 13.68, "c": 9.18, "beta": 106.79}, "sites": [["Cs", "2a", 0, 0, 0], ["Cs", "4g", 0, 0.3273, 0], ["Sc", "2d", 0, 0.5, 0.5], ["Pu", "4h", 0, 0.1659, 0.5], ["Te", "4i", 0.2461, 0, 0.691], ["Te", "8j", 0.2206, 0.3417, 0.6876]], "relaxed_in": "r²SCAN+rVV10", "starting_structure": "a calculated one from the Alexandria database"}, "ground_state": {"method": "r²SCAN+rVV10", "program": "dft", "energy_above_hull_meV_per_atom": 8, "band_gap_eV": 0.66, "band_gap_with_spin_orbit_eV": 0.58, "magnetic_order": "antiferromagnetic"}, "notes_on_the_results": {"notes": ["HSE06 with spin–orbit coupling isn't set up here for magnets. The change that the coupling makes in r²SCAN+rVV10 would leave a gap of 1.71 eV, but what it does to this partly filled shell there needn't hold in HSE06.", "The remaining notes are on the crystal's structure and ground state.", "The ground state's moments on plutonium are the spins alone, without the orbital moments that spin–orbit coupling brings. The real moments on plutonium, and their order, may be quite different, or they may vanish.", "The ground state's band edges weren't searched for again with spin–orbit coupling, so its gap with that may be too wide."]}, "run_times": {"this_property": ["HSE06 single point with band energies, 2 runs (24 atoms, 6 k-points, bands at 7 k-points, spin-polarised): 20 min to 3.4 h each on 32 vCPUs (Intel Xeon).", "PBEsol+U single point, 2 runs (24 atoms, 4 k-points, spin-polarised): 59 s to 2.2 min each on 4 vCPUs (Intel Xeon).", "PBEsol+U search for the lowest filling of the orbitals (24 atoms, 4 k-points, spin-polarised, light settings): 22 min on 4 vCPUs (Intel Xeon).", "Together these used 121 vCPU-hours."]}}